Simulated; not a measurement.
{"formula": "La3Ir2Si3", "space_group": "Cmcm", "property": "electric field gradients and quadrupole couplings", "method": {"name": "r²SCAN", "program": "dft", "known_error": "These runs use's own PAW data, which differ from the ground state's."}, "notes": ["The gradients are for atoms at rest. Vzz is the tensor's principal value of largest size. A coupling is the size of eQVzz/h, for the isotope's tabulated quadrupole moment Q (Stone, IAEA, INDC(NDS)-0833, 2021). A site's number counts its element's sites in the structure's order.", "Spin–orbit coupling is left out, which can move the gradients at and beside Ir. In our tests it moved some heavy elements' by next to nothing, and Bi's in Bi₂Se₃ by over half."], "caution": "Some of these results are doubtful; see the notes after them.", "values": {"sites": {"La1": {"Vzz_1e21_V_per_m2": -5.82, "asymmetry": 0.63, "isotope": "139La", "quadrupole_coupling_size_MHz": 29.0, "highest_NQR_line_MHz": 5.95}, "La2": {"Vzz_1e21_V_per_m2": -11.7, "asymmetry": 0.93, "isotope": "139La", "quadrupole_coupling_size_MHz": 58.4, "highest_NQR_line_MHz": 11.3}, "Ir": {"Vzz_1e21_V_per_m2": 19.3, "asymmetry": 0.05, "Vzz_axis": "towards a neighbouring Si", "isotope": "191Ir", "quadrupole_coupling_size_MHz": 380, "highest_NQR_line_MHz": 190}, "Si1": {"Vzz_1e21_V_per_m2": 0.81, "asymmetry": 0.43}, "Si2": {"Vzz_1e21_V_per_m2": 3.91, "asymmetry": 0.13}}}, "structure": {"cell": {"a": 4.223, "b": 11.524, "c": 14.74}, "sites": [["La", "4c", 0, 0.1471, 0.25], ["La", "8f", 0, 0.432, 0.1041], ["Ir", "8f", 0, 0.2805, 0.6065], ["Si", "4c", 0, 0.8424, 0.25], ["Si", "8f", 0, 0.1684, 0.0361]], "relaxed_in": "r²SCAN", "starting_structure": "a calculated one from the Alexandria database"}, "ground_state": {"method": "r²SCAN", "program": "dft", "energy_above_hull_meV_per_atom": 92, "magnetic_order": "none"}, "notes_on_the_results": {"notes": ["Among the atoms of Ir, Vzz lies along 2 different directions.", "By Löwdin's projections in the DFT code, Ir's d orbitals hold 8.05 electrons, and dxy + dx²−y² − (dxz + dyz)/2 − dz² is −0.03, with z along the axis of Vzz. These counts move charge from anions to cations, so they compare only between sites with like neighbours, and to about 0.03 electron. A positive imbalance makes Vzz more positive, but uneven p orbitals, which aren't counted, often outweigh it.", "The gradient at Ir is less sure than the known error says.", "At La1, La2, Si1 and Si2, a coarser mesh of k-points may change the gradient by up to a quarter, or by 0.04 × 10²¹ V/m² where it is small.", "Where the asymmetry is near 1, Vzz's sign and axis say little."]}, "run_times": {"this_property": ["r²SCAN single point with electric field gradients (16 atoms, 576 k-points): 5.0 min on 4 vCPUs (Intel Xeon).", "r²SCAN single point with electric field gradients on a coarser k-mesh as a check (16 atoms, 288 k-points): 71 s on 4 vCPUs (Intel Xeon).", "r²SCAN single point (16 atoms, 288 k-points): 14 s on 16 vCPUs (AMD EPYC).", "Together these used 29 vCPU-minutes."]}}